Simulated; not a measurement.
{"formula": "C13H16O4S", "space_group": "P2_1", "property": "orbital make-up of the electronic states", "method": {"name": "r²SCAN+rVV10, with Löwdin's projections of the states", "program": "our DFT code", "known_error": "In our tests on 61 crystals, our DFT code and VASP agreed within 0.05 eV on a centre and 1 point on a share nine times in ten, but another choice of orbitals often changes a share by 10 to 60% of itself, and typically moves a centre by 0.1 eV, or by 0.3 for an early metal's d and 0.7 for a metal's p."}, "notes": ["Our DFT code projects the states on free atoms' orbitals, made orthogonal by Löwdin's method, and our own script averages over energy, so counts and shares are approximate.", "A shell's centre is the mean energy of the middle 80% of its filled states, over all its element's atoms, and its marks are the means around their 10% and 90% points. Its count includes its share of the bonds, so a formally empty shell has one too.", "Energies are from the valence-band top, and states are counted down to −12 eV. A shell may have gaps between its marks, so its centre is a mean and needn't be a level. Weight in a distant band can pull a mark far out, and the centre too.", "The shares of the highest filled and the lowest empty state are means over any states that are degenerate with them. Those within 0.3 eV can differ, since a flatter band nearby can outweigh that state.", "The rest of the states lies in shells that aren't named, such as most elements' outer s, or in no orbital, as between the atoms.", "The remaining notes are on the crystal's structure and ground state.", "In a crystal of molecules, the gap in r²SCAN+rVV10 was typically 35 to 45% narrower than by G₀W₀ in our tests."], "caution": "Some of these results are doubtful; see the notes after them.", "values": {"filled_shells": {"C 2p": {"electrons_per_atom": 2.9, "centre_eV": -4.38, "lower_mark_eV": -8.9, "upper_mark_eV": -0.6}, "H 1s": {"electrons_per_atom": 0.7, "centre_eV": -5.29, "lower_mark_eV": -9.6, "upper_mark_eV": -2.0}, "O 2p": {"electrons_per_atom": 4.6, "centre_eV": -3.14, "lower_mark_eV": -7.2, "upper_mark_eV": -0.7}, "S 3p": {"electrons_per_atom": 1.8, "centre_eV": -7.01, "lower_mark_eV": -11.0, "upper_mark_eV": -4.0}}, "shares_within_0.3_eV_of_the_valence_band_top_percent": {"C 2p": 72, "O 2p": 23, "H 1s": 4, "the rest": 2}, "shares_within_0.3_eV_of_the_conduction_band_bottom_percent": {"C 2p": 82, "S 3p": 4, "O 2p": 3, "H 1s": 1, "the rest": 10}, "shares_of_the_highest_filled_state_percent": {"C 2p": 69, "O 2p": 26, "H 1s": 4, "the rest": 1}, "shares_of_the_lowest_empty_state_percent": {"C 2p": 79, "S 3p": 5, "O 2p": 3, "H 1s": 1, "the rest": 11}}, "structure": {"cell": {"a": 8.356, "b": 7.584, "c": 9.959, "beta": 101.47}, "sites": [["C", "2a", 0.0231, 0, 0.2753], ["C", "2a", 0.061, 0.5961, 0.8278], ["C", "2a", 0.1142, 0.8426, 0.254], ["C", "2a", 0.1366, 0.6887, 0.3551], ["C", "2a", 0.2759, 0.8072, 0.3498], ["C", "2a", 0.2631, 0.2968, 0.5694], ["C", "2a", 0.3068, 0.2568, 0.0656], ["C", "2a", 0.3581, 0.7781, 0.8534], ["C", "2a", 0.401, 0.3106, 0.9726], ["C", "2a", 0.4508, 0.7229, 0.7592], ["C", "2a", 0.3807, 0.2132, 0.1994], ["C", "2a", 0.4304, 0.8222, 0.9872], ["C", "2a", 0.5037, 0.6229, 0.3609], ["H", "2a", 0.0295, 0.0438, 0.3804], ["H", "2a", 0.1108, 0.806, 0.1482], ["H", "2a", 0.0801, 0.6974, 0.4435], ["H", "2a", 0.1347, 0.561, 0.3066], ["H", "2a", 0.0714, 0.561, 0.935], ["H", "2a", 0.1752, 0.2485, 0.0341], ["H", "2a", 0.1755, 0.3341, 0.4776], ["H", "2a", 0.2013, 0.2174, 0.6358], ["H", "2a", 0.3137, 0.9007, 0.4327], ["H", "2a", 0.3437, 0.3456, 0.8687], ["H", "2a", 0.3929, 0.6953, 0.654], ["H", "2a", 0.3133, 0.4155, 0.6248], ["H", "2a", 0.4329, 0.523, 0.403], ["H", "2a", 0.3081, 0.1735, 0.2729], ["H", "2a", 0.3571, 0.8668, 0.0584], ["H", "2a", 0.5709, 0.5647, 0.2883], ["O", "2a", 0.1097, 0.8395, 0.6555], ["O", "2a", 0.0894, 0.9228, 0.8942], ["O", "2a", 0.3996, 0.7488, 0.2847], ["O", "2a", 0.3882, 0.196, 0.5273], ["S", "2a", 0.1445, 0.8006, 0.801]], "relaxed_in": "r²SCAN+rVV10", "starting_structure": "a measured one from the Crystallography Open Database"}, "ground_state": {"method": "r²SCAN+rVV10", "program": "our DFT code", "energy_above_hull_meV_per_atom": 256, "magnetic_order": "none"}, "notes_on_the_results": {"notes": ["What a shell has below the lowest energy that is counted, as in the 2s bands of N, O and F, is left out, so its count can be short. That limit may run through a band here, so the marks and centres of S 3p may depend on it.", "The remaining notes are on the crystal's structure and ground state.", "The crystal's relaxation moved far from the starting structure.", "Its volume ends 10% smaller and its cell's b ends 8% shorter than in the measured structure from which it began. The calculation leaves out thermal and zero-point expansion."]}, "run_times": {"this_property": ["Our DFT code, r²SCAN+rVV10 single point with density of states (68 atoms, 36 k-points, 336-point k-mesh for the density of states): 2.8 min on 16 vCPUs (AMD EPYC)."]}}